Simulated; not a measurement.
{"material": "amorphous SiO₂/largely crystalline HfO₂ with an oxide layer of 75% Mo and 25% La", "family": "dipole layers between amorphous silica and largely crystalline hafnia", "design": {"dopant": "Mo", "codopant": "La", "share": 25}, "added_cations_1e14_per_cm2": {"La": 1.81, "Mo": 5.44}, "method": "Learned potentials made this structure. NEP89 quenched the two films, and PET-MAD relaxed them, and then, with every mass set to 25 u, melted the middle of the stack at 5000 K, held it at 3200 K for 4.5 ps, cooled it to 1400 K in 9 ps and then to 100 K, and relaxed it. r²SCAN at 500 eV (PAW, Γ point, dipole correction) then relaxed it for up to 12 steps, towards 0.12 eV/Å. Atoms tagged 0 stayed where the potentials put them, and those tagged 2 moved as one body. The undoped stacks' and crystalline oxides' values were calculated beforehand in the DFT code, with the same PAW files. A threshold shift is the vacuum step of a blank, which is the same stack with a layer of HfO₂, less this stack's.", "check_against_measurements": "This method missed its check: for six elements, differences between mean shifts were 0.32 V off, where 0.25 was allowed and predicting no change gives 0.44. That supports a large change's direction, and not its size. The other quantities are unchecked. No measured shift was compared for Mo.", "limits": "There is no silicon channel, gate metal or fixed charge, and the layer was put at the interface by hand. The potentials have no explicit long-range electrostatics. PET-MAD's energies favour large dipoles more than r²SCAN's do, so it probably exaggerates differences between layers. The slab's free faces can set its gap. The melt's height is fixed by an assumed volume for each oxide, which the added thickness mostly repeats.", "note": "This is one small glass. Its step scatters from glass to glass by 0.6 to 1.2 V, depending on the layer, so only the mean of many is a prediction. A state's shares are as the DFT code divides it among the atoms, and another division would give other shares.", "zero_of_the_shifts": "The blank only adds HfO₂ to HfO₂, which should shift nothing, yet its vacuum step lies 0.26 ± 0.05 V from that of the stack with no layer, for an unknown cause. So the zero of these shifts is unsure by about that much, and those from the blank were mostly more negative than the measured ones.", "threshold_shift_of_all_cells_V": {"mean": -0.326, "standard_error": 0.084, "cells": 125, "mean_from_the_stack_with_no_layer": -0.053}, "r2SCAN": {"vacuum_step_hafnia_less_silica_eV": -0.343, "slab_gap_eV": 2.11, "highest_filled_state_shares": {"Si": 0.0, "O": 0.95, "Hf": 0.05, "Mo": 0.0, "La": 0.0}, "lowest_empty_state_shares": {"Si": 0.01, "O": 0.38, "Hf": 0.01, "Mo": 0.58, "La": 0.01}, "threshold_shift_V": -0.278, "largest_force_left_eV_per_angstrom": 0.076, "dopants": {"La": {"effective_coordination_number": 6.82, "oxygen_bond_angstrom": 2.484, "share_of_its_oxygens_on_Si": 0.0, "share_of_its_oxygens_on_Hf": 0.6}, "Mo": {"effective_coordination_number": 4.1, "oxygen_bond_angstrom": 1.805, "share_of_its_oxygens_on_Si": 0.19, "share_of_its_oxygens_on_Hf": 0.35}}, "Si_O_Si_bridges": 45, "oxygens_on_one_Si": 6, "O_O_bonds": 0}, "structure_from_the_learned_potentials": {"cell_angstrom": [10.5, 10.5, 31.0], "elements": "Si O O Si Si O O O O Si O O O Si O Si O Si O O O O Si O Si Si Si Si O O Si O O O Si Si Si Si O O O O Si O O O Si O O O O O O O O Si O O O O O O O O O Si O Si O Si O Si O O O Hf O O Hf O Hf Hf Hf O O Hf Hf O Hf O O O Hf O Hf O O O O O Hf Hf O O Hf O Hf O O O O O O Hf Hf O O Hf O O O O O Hf O Hf O O O Hf O Hf O O O Hf Hf O O Hf O O O O O O O Mo Mo O La O O Mo La O Mo O O O O Mo O O O O Mo O O O O O O", "tags": "01111010111010101101110001110011001101001000010100111111110111100010000121221121212121122221121111212221221111211112212212112222221221121211212111111111111111111111111111111", "positions_angstrom": [[6.169, 8.598, 8.7], [0.963, 0.055, 11.37], [9.724, 3.205, 10.041], [10.046, 9.959, 10.93], [7.414, 6.351, 11.835], [3.147, 6.063, 6.94], [4.38, 9.491, 12.513], [7.966, 6.501, 6.197], [5.392, 8.49, 10.162], [7.922, 8.988, 12.879], [7.246, 5.093, 15.974], [3.481, 0.656, 8.36], [5.84, 6.091, 11.571], [1.668, 5.991, 7.631], [6.834, 9.751, 11.963], [1.436, 3.488, 6.331], [2.183, 10.306, 13.583], [1.559, 0.898, 12.596], [7.749, 8.847, 8.891], [4.186, 6.765, 16.125], [5.141, 0.674, 10.447], [2.258, 5.373, 15.016], [9.06, 3.06, 6.677], [9.16, 4.525, 7.321], [2.323, 1.757, 8.548], [9.717, 4.407, 11.208], [4.385, 5.559, 12.031], [1.719, 5.834, 10.558], [2.502, 4.258, 5.318], [5.231, 5.897, 5.54], [8.867, 7.908, 9.524], [8.215, 4.946, 11.636], [0.892, 1.212, 9.069], [1.892, 6.64, 9.11], [5.388, 9.746, 11.238], [10.099, 2.876, 13.904], [6.396, 6.218, 6.684], [3.419, 9.303, 13.808], [6.425, 4.864, 7.622], [9.197, 1.808, 7.71], [7.603, 7.388, 13.13], [5.918, 7.503, 7.54], [6.14, 3.351, 7.044], [2.119, 2.193, 6.995], [5.834, 2.175, 8.114], [3.207, 2.734, 9.494], [3.899, 4.96, 5.968], [3.688, 9.775, 15.38], [10.445, 3.09, 5.737], [4.702, 3.563, 6.295], [2.992, 7.754, 13.944], [2.607, 1.984, 12.014], [1.829, 4.229, 10.789], [0.153, 3.606, 15.257], [3.05, 6.335, 11.41], [3.027, 3.187, 11.029], [4.303, 3.994, 11.577], [9.18, 0.629, 10.182], [7.493, 2.953, 6.162], [4.406, 5.638, 13.644], [8.057, 7.303, 10.742], [10.202, 8.736, 9.881], [0.462, 1.572, 13.539], [9.209, 6.753, 8.528], [0.376, 6.528, 6.71], [5.028, 0.92, 8.779], [9.362, 9.307, 12.226], [9.854, 1.72, 9.193], [5.696, 10.062, 8.279], [9.309, 6.097, 7.08], [1.32, 4.409, 7.691], [3.509, 6.424, 14.728], [7.286, 10.089, 23.864], [9.2, 0.8, 21.971], [2.033, 2.353, 25.63], [5.537, 3.725, 24.154], [0.268, 8.609, 20.045], [7.449, 8.8, 20.021], [3.788, 6.308, 25.257], [7.222, 3.49, 20.274], [2.036, 3.723, 24.157], [3.994, 1.855, 21.58], [9.036, 8.975, 24.157], [2.076, 8.713, 21.987], [5.539, 5.163, 25.68], [7.475, 1.928, 21.534], [1.782, 4.712, 20.278], [7.285, 7.563, 23.673], [0.288, 6.31, 25.257], [0.284, 7.562, 23.672], [9.036, 7.604, 25.63], [5.446, 8.578, 22.036], [0.21, 7.274, 21.598], [5.538, 10.413, 25.68], [5.552, 4.625, 20.306], [0.973, 8.96, 15.808], [5.583, 5.411, 18.18], [8.982, 6.189, 21.842], [2.034, 7.603, 25.632], [5.559, 8.099, 18.134], [2.036, 8.974, 24.158], [7.288, 6.31, 25.256], [3.781, 7.562, 23.674], [5.808, 2.7, 17.731], [0.287, 1.06, 25.255], [0.286, 10.088, 23.866], [0.374, 1.975, 21.593], [8.29, 1.232, 19.736], [1.979, 6.152, 21.691], [3.59, 5.471, 19.705], [0.283, 2.311, 23.67], [8.902, 9.647, 18.167], [0.136, 3.336, 20.037], [3.943, 6.801, 18.13], [7.162, 7.452, 21.516], [9.036, 10.413, 25.68], [3.78, 2.311, 23.671], [8.92, 4.723, 20.449], [0.288, 4.839, 23.867], [2.037, 10.412, 25.681], [2.037, 3.46, 21.848], [5.534, 2.355, 25.626], [5.751, 0.984, 21.622], [3.776, 7.36, 21.575], [2.039, 5.162, 25.682], [3.787, 1.061, 25.255], [9.034, 2.355, 25.626], [3.787, 4.838, 23.867], [5.534, 7.604, 25.628], [9.037, 3.725, 24.154], [2.102, 0.873, 21.79], [7.287, 1.061, 25.253], [3.786, 10.087, 23.867], [0.152, 5.916, 19.905], [9.088, 3.423, 22.046], [5.536, 8.975, 24.156], [2.109, 9.899, 20.269], [7.282, 2.314, 23.67], [7.303, 5.976, 19.978], [9.136, 9.972, 20.354], [9.038, 5.163, 25.68], [9.042, 8.677, 22.02], [7.288, 4.84, 23.864], [3.331, 8.098, 19.726], [8.058, 9.846, 14.26], [5.275, 3.542, 22.028], [0.431, 0.644, 19.874], [1.056, 4.951, 16.37], [2.078, 10.195, 16.37], [2.019, 9.587, 18.059], [10.483, 7.856, 17.791], [10.127, 5.936, 16.403], [1.966, 6.312, 17.486], [7.366, 5.556, 17.581], [9.815, 2.024, 18.105], [1.276, 3.834, 17.724], [7.572, 0.989, 15.014], [8.661, 4.452, 18.249], [3.581, 1.213, 17.212], [5.973, 1.395, 14.724], [3.708, 0.529, 19.894], [6.945, 9.229, 18.024], [5.417, 6.158, 21.584], [4.219, 2.934, 19.764], [10.242, 3.837, 12.631], [6.857, 9.796, 16.394], [4.748, 1.568, 18.442], [8.101, 1.558, 16.584], [6.022, 0.192, 18.656], [7.979, 7.264, 17.552], [8.578, 2.261, 14.059], [0.092, 5.808, 10.894], [1.062, 1.106, 16.359]]}, "structure_after_r2SCAN": {"cell_angstrom": [10.5, 10.5, 31.0], "elements": "Si O O Si Si O O O O Si O O O Si O Si O Si O O O O Si O Si Si Si Si O O Si O O O Si Si Si Si O O O O Si O O O Si O O O O O O O O Si O O O O O O O O O Si O Si O Si O Si O O O Hf O O Hf O Hf Hf Hf O O Hf Hf O Hf O O O Hf O Hf O O O O O Hf Hf O O Hf O Hf O O O O O O Hf Hf O O Hf O O O O O Hf O Hf O O O Hf O Hf O O O Hf Hf O O Hf O O O O O O O Mo Mo O La O O Mo La O Mo O O O O Mo O O O O Mo O O O O O O", "tags": "01111010111010101101110001110011001101001000010100111111110111100010000121221121212121122221121111212221221111211112212212112222221221121211212111111111111111111111111111111", "positions_angstrom": [[6.169, 8.598, 8.7], [1.009, 0.016, 11.34], [9.718, 3.205, 10.027], [10.076, 9.947, 10.913], [7.415, 6.348, 11.837], [3.147, 6.063, 6.94], [4.431, 9.5, 12.522], [7.966, 6.501, 6.197], [5.411, 8.494, 10.168], [7.965, 8.979, 12.876], [7.187, 5.092, 15.953], [3.481, 0.656, 8.36], [5.832, 6.101, 11.611], [1.668, 5.991, 7.631], [6.879, 9.752, 11.96], [1.436, 3.488, 6.331], [2.226, 10.304, 13.556], [1.587, 0.877, 12.566], [7.749, 8.847, 8.891], [4.128, 6.717, 16.103], [5.159, 0.674, 10.444], [2.148, 5.413, 14.968], [9.06, 3.06, 6.677], [9.16, 4.525, 7.321], [2.323, 1.757, 8.548], [9.707, 4.398, 11.207], [4.377, 5.546, 12.041], [1.714, 5.826, 10.557], [2.502, 4.258, 5.318], [5.231, 5.897, 5.54], [8.865, 7.907, 9.522], [8.204, 4.94, 11.615], [0.892, 1.212, 9.069], [1.892, 6.64, 9.11], [5.426, 9.751, 11.245], [10.084, 2.825, 13.886], [6.396, 6.218, 6.684], [3.45, 9.289, 13.801], [6.425, 4.864, 7.622], [9.197, 1.808, 7.71], [7.639, 7.381, 13.12], [5.918, 7.503, 7.54], [6.14, 3.351, 7.044], [2.119, 2.193, 6.995], [5.834, 2.175, 8.114], [3.216, 2.747, 9.472], [3.899, 4.96, 5.968], [3.702, 9.725, 15.374], [10.445, 3.09, 5.737], [4.702, 3.563, 6.295], [3.018, 7.739, 13.884], [2.623, 1.973, 11.981], [1.819, 4.217, 10.769], [0.13, 3.547, 15.237], [3.043, 6.317, 11.409], [3.028, 3.188, 11.011], [4.305, 3.993, 11.549], [9.2, 0.625, 10.189], [7.493, 2.953, 6.162], [4.357, 5.573, 13.652], [8.049, 7.29, 10.727], [10.206, 8.735, 9.85], [0.473, 1.548, 13.482], [9.209, 6.753, 8.528], [0.376, 6.528, 6.71], [5.028, 0.92, 8.779], [9.399, 9.284, 12.205], [9.854, 1.72, 9.193], [5.696, 10.062, 8.279], [9.309, 6.097, 7.08], [1.32, 4.409, 7.691], [3.447, 6.397, 14.704], [7.214, 9.976, 23.838], [9.131, 0.694, 21.954], [1.961, 2.24, 25.604], [5.465, 3.612, 24.128], [0.213, 8.52, 20.014], [7.386, 8.727, 19.971], [3.716, 6.196, 25.231], [7.148, 3.41, 20.254], [1.964, 3.61, 24.131], [3.934, 1.75, 21.559], [8.964, 8.862, 24.131], [2.015, 8.61, 21.959], [5.467, 5.05, 25.654], [7.412, 1.844, 21.512], [1.709, 4.625, 20.249], [7.213, 7.45, 23.647], [0.216, 6.197, 25.231], [0.212, 7.449, 23.646], [8.964, 7.492, 25.604], [5.386, 8.475, 22.001], [0.142, 7.175, 21.566], [5.466, 10.3, 25.654], [5.476, 4.522, 20.276], [1.02, 8.871, 15.756], [5.541, 5.344, 18.155], [8.918, 6.083, 21.832], [1.961, 7.49, 25.606], [5.501, 8.038, 18.06], [1.964, 8.861, 24.132], [7.216, 6.197, 25.23], [3.709, 7.449, 23.648], [5.723, 2.617, 17.683], [0.214, 0.948, 25.229], [0.214, 9.975, 23.84], [0.307, 1.879, 21.572], [8.248, 1.166, 19.718], [1.916, 6.053, 21.652], [3.514, 5.354, 19.639], [0.21, 2.199, 23.644], [8.871, 9.596, 18.141], [0.058, 3.251, 20.018], [3.884, 6.729, 18.114], [7.098, 7.366, 21.482], [8.964, 10.3, 25.654], [3.708, 2.199, 23.645], [8.851, 4.637, 20.429], [0.216, 4.726, 23.841], [1.965, 10.299, 25.655], [1.966, 3.356, 21.808], [5.462, 2.242, 25.6], [5.689, 0.888, 21.596], [3.715, 7.266, 21.563], [1.967, 5.049, 25.656], [3.715, 0.948, 25.229], [8.962, 2.242, 25.6], [3.715, 4.725, 23.841], [5.462, 7.491, 25.602], [8.965, 3.613, 24.128], [2.033, 0.768, 21.771], [7.215, 0.948, 25.227], [3.714, 9.975, 23.841], [0.076, 5.83, 19.882], [9.018, 3.319, 22.016], [5.464, 8.863, 24.13], [2.05, 9.809, 20.251], [7.21, 2.201, 23.644], [7.246, 5.905, 19.948], [9.081, 9.89, 20.327], [8.966, 5.05, 25.654], [8.967, 8.572, 21.976], [7.215, 4.728, 23.838], [3.295, 8.007, 19.703], [8.124, 9.797, 14.272], [5.202, 3.442, 21.997], [0.375, 0.558, 19.85], [1.008, 4.914, 16.36], [2.071, 10.135, 16.359], [1.962, 9.52, 18.045], [10.438, 7.826, 17.728], [10.06, 5.866, 16.417], [1.911, 6.275, 17.456], [7.315, 5.515, 17.57], [9.806, 1.954, 18.092], [1.245, 3.791, 17.712], [7.561, 0.924, 15.027], [8.576, 4.373, 18.22], [3.535, 1.095, 17.187], [5.973, 1.342, 14.698], [3.647, 0.439, 19.86], [6.914, 9.139, 17.988], [5.345, 6.061, 21.538], [4.185, 2.824, 19.735], [10.21, 3.818, 12.629], [6.856, 9.744, 16.359], [4.704, 1.468, 18.415], [8.061, 1.521, 16.589], [5.994, 0.11, 18.624], [7.946, 7.228, 17.556], [8.583, 2.177, 14.05], [0.091, 5.799, 10.899], [1.013, 1.012, 16.341]]}, "run_times": ["melt and quench of 2 cells with the learned potential PET-MAD, 64 runs (173 atoms): 2,351 to 5,609 s each on 4 vCPUs (AMD EPYC, Intel Xeon).", "r²SCAN relaxation, 127 runs (173 atoms): 161 to 933 s each on 16 vCPUs (AMD EPYC, Intel Xeon).", "HSE06 single point, 4 runs (173 atoms): 524 to 1,061 s each on 16 vCPUs (AMD EPYC, Intel Xeon)."]}